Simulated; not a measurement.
{"formula": "Nd3RuO7", "space_group": "Amm2", "property": "surface energy and band edges", "of": {"face": "(1 0 0)", "terminations": ["Nd2O3, with 2 O at 1.55 Å beneath it as cut", "2 O, with NdRu at 0.33 Å beneath it as cut"]}, "method": {"name": "r²SCAN on a slab", "program": "our DFT code"}, "notes": ["The cut breaks 14.6 Nd–O (2.37 to 2.47 Å) and 2.4 Ru–O (1.98 Å) bonds per nm², for the two new faces together.", "The slab's two sides differ, so its energy and stress are their means, and any pair of numbers is in the order of the terminations.", "The slab is bare and stoichiometric. A learned potential (PET-OMat) chose its cut and starting positions, from which r²SCAN relaxed it, with its middle held.", "The remaining notes are on the crystal's structure and ground state.", "Nd is calculated as trivalent, with its 4f electrons held in the core, so their moment and levels are left out. Its PAW file is pslibrary's, regenerated with an added f projector that was set by agreement with VASP.", "r²SCAN can choose the wrong magnetic order, or give one to a crystal that really has none."], "caution": "Some of these results are doubtful; see the notes after them.", "values": {"mean_surface_energy_J_per_m2": null, "ionisation_energy_eV": null, "electron_affinity_eV": null}, "structure": {"cell": {"a": 7.514, "b": 10.922, "c": 7.504}, "sites": [["Nd", "4c", 0.2475, 0, 0], ["Nd", "4d", 0, 0.2184, 0.3386], ["Nd", "4e", 0.5, 0.2252, 0.7234], ["Ru", "4c", 0.2515, 0, 0.5347], ["O", "2a", 0, 0, 0.4583], ["O", "2b", 0.5, 0, 0.6216], ["O", "4d", 0, 0.1331, 0.0582], ["O", "4e", 0.5, 0.1308, 0.0027], ["O", "8f", 0.2111, 0.1248, 0.7229], ["O", "8f", 0.2934, 0.127, 0.3628]], "relaxed_in": "r²SCAN", "starting_structure": "a calculated one from the Materials Project", "slab": {"atoms": 132, "thickness_A": 22.5, "surface_cell": {"a": 6.63, "b": 12.51, "gamma": 98.6}}}, "ground_state": {"method": "r²SCAN", "program": "our DFT code", "energy_above_hull_meV_per_atom": 0, "magnetic_order_without_4f_moments": "antiferromagnetic"}, "notes_on_the_results": {"notes": ["More than 3.5 Å below the face, neighbouring atoms move 0.9 Å against each other as the slab relaxes, so it may no longer be a piece of this crystal. So its figures are unreliable, and none is given as a value.", "The remaining notes are on the crystal's structure and ground state.", "The crystal's relaxation began in space group Cmcm with 22 atoms in the primitive cell, and didn't keep that symmetry.", "The pattern of the opposed spins is in doubt, since the order that was lowest in rougher runs seems to lack a change of structure by which the ground state gained.", "Without a U, the gap in r²SCAN of a compound with moments on an open d shell can be several times too narrow.", "The ground state leaves out spin–orbit coupling, which is strong on Ru, and can change or remove the moments, and with them the order and any gap."], "on_the_method": {"known_error": "None applies, since it gives no value."}}, "run_times": {"this_property": ["The learned potential PET-OMat, first guess at the structure, which DFT may not use (44 atoms): 11 s on 4 vCPUs (AMD EPYC).", "The learned potential PET-OMat, screening and relaxations of candidate slabs, 5 runs: from 1.9 min (at most 96 atoms, 1 face) to 12 min (at most 200 atoms, 8 faces) on 16 vCPUs (AMD EPYC), summing to 23 min.", "Our DFT code, r²SCAN single point, 26 runs (spin-polarised): from 25 s (44 atoms, 16 k-points) to 21 min (264 atoms, 4 k-points, cell with vacuum) on 16 vCPUs (AMD EPYC), summing to 2.9 h.", "Our DFT code, r²SCAN single point, 8 runs (spin-polarised): from 5.4 min (44 atoms, 378 k-points) to 95 min (264 atoms, 20 k-points, cell with vacuum) on 32 vCPUs, summing to 4.6 h.", "Our DFT code, r²SCAN relaxation in a fixed cell, 8 runs (spin-polarised, cell with vacuum): from 3.4 min (88 atoms, 6 k-points, 8 steps) to 15 min (176 atoms, 4 k-points, 10 steps) on 16 vCPUs (AMD EPYC), summing to 73 min.", "Our DFT code, r²SCAN relaxation in a fixed cell, 4 runs (spin-polarised, cell with vacuum): from 9.2 min (264 atoms, 4 k-points, 6 steps) to 99 min (264 atoms, 9 k-points, 21 steps) on 32 vCPUs, summing to 2.3 h.", "Our DFT code, r²SCAN single point with band energies, 3 runs (spin-polarised): from 29 s (44 atoms, 18 k-points, bands at 1 k-point) to 12 min (132 atoms, 15 k-points, bands at 17 k-points, cell with vacuum) on 16 vCPUs (AMD EPYC), summing to 24 min.", "Our DFT code, r²SCAN single point with band energies, 3 runs (spin-polarised, cell with vacuum): from 13 min (132 atoms, 54 k-points, bands at 17 k-points) to 83 min (264 atoms, 20 k-points, bands at 14 k-points) on 32 vCPUs, summing to 2.0 h.", "Our DFT code, HSE06 single point with band energies (44 atoms, 18 k-points, bands at 1 k-point, spin-polarised): 11 min on 32 vCPUs (AMD EPYC).", "Our DFT code, HSE06 single point, unfinished (88 atoms, 6 k-points, spin-polarised, cell with vacuum): 5.0 h on 32 vCPUs (AMD EPYC).", "Our DFT code, HSE06 single point, out of memory (176 atoms, 4 k-points, spin-polarised, cell with vacuum): 1.9 min on 16 vCPUs (AMD EPYC).", "Together these used 526 vCPU-hours.", "These runs were for 8 cuts of its faces together."]}}